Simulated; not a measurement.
{"formula": "SrYPd4In2", "space_group": "P-6m2", "property": "plasma frequency and Fermi velocity", "method": {"name": "r²SCAN", "program": "The DFT code and BoltzTraP2 26.3.1", "known_error": "In our tests on 28 metals, its plasma frequencies missed the measured ones by 13% in the median and were mostly too high, most of all in the magnets Fe and FeSn, at 1.7 and 2.6 times the measured."}, "notes": ["BoltzTraP2 interpolated the bands from 96 irreducible k-points. The sums over the Fermi surface are at 300 K, without spin–orbit coupling. The plasma frequency is Drude's, unscreened. All electrons are taken to have one mean free path λ, which isn't calculated. Correlations that make electrons heavier are left out."], "structure": {"cell": {"a": 4.601, "c": 9.477}, "sites": [["Sr", "1a", 0, 0, 0], ["Y", "1d", "1/3", "2/3", 0.5], ["Pd", "2g", 0, 0, 0.3442], ["Pd", "2h", "1/3", "2/3", 0.1986], ["In", "2i", "2/3", "1/3", 0.2643]], "relaxed_in": "r²SCAN", "starting_structure": "a calculated one from the Open Quantum Materials Database"}, "values": {"plasma_frequency_eV": 5.14, "rms_fermi_velocity_1e5_m_per_s": 6.43, "resistivity_times_mean_free_path_1e-16_ohm_m2": 12.9, "lowest_plasma_frequency_eV": 3.37, "highest_plasma_frequency_eV": 5.82, "resistivity_times_mean_free_path_along_best_axis_1e-16_ohm_m2": 10.2, "resistivity_times_mean_free_path_along_worst_axis_1e-16_ohm_m2": 27.3}, "ground_state": {"method": "r²SCAN", "program": "dft", "energy_above_hull_meV_per_atom": 21, "magnetic_order": "none"}, "notes_on_the_results": {"notes": ["The plasma frequency is 5.82 eV in the ab plane and 3.37 along c, with a root mean square of 5.14. On their own k-mesh, these sums have 0.53 states per eV and atom at the Fermi level.", "The resistivity times λ is 10.2 × 10⁻¹⁶ Ω m² in the ab plane and 27.3 along c, with a harmonic mean of 12.9."]}, "run_times": {"this_property": ["r²SCAN single point with band energies, 2 runs (8 atoms, 405 k-points): 21 s (bands at 42 k-points) and 31 s (bands at 96 k-points) on 4 vCPUs (AMD EPYC).", "r²SCAN single point with band energies (8 atoms, 405 k-points, bands at 320 k-points): 23 s on 16 vCPUs (AMD EPYC).", "BoltzTraP2, band interpolation and Boltzmann transport, 2 runs (8 atoms, 5 bands): 7 s (42 irreducible k-points) and 7 s (96 irreducible k-points) on 4 vCPUs (AMD EPYC).", "Together these used 11 vCPU-minutes."]}}